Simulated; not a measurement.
{"film": "amorphous HfAl₂O₅", "guest": "Cr", "charge": "+2", "method": "Plane-wave PAW DFT in our DFT code, at Γ, in fixed periodic cells with one added atom of the guest. Many starts were proposed by a learned potential, and r²SCAN found every structure here, with a cutoff of 330 eV, coarse grids and a held total spin. Energies are single points at those structures, with a free spin and the program's search for lower electronic states, in r²SCAN, r²SCAN+rVV10 and PBEsol at 570 eV, and in HSE06 and DD-PBE0 at 510 eV. (The cutoffs are smooth, and the program's warnings quote their upper ends, 10% higher.) Another method may prefer another site, spin or path than r²SCAN's. DD-PBE0 is PBE0 with 1/ε∞ of exact exchange, here 0.3. A full shell with a wide gap was tested for a magnetic state only in r²SCAN. There is no spin–orbit coupling, and no thermal or zero-point term. A cell's highest filled and lowest empty Kohn–Sham levels are given where they lie at the guest, shifted for its images, which can put them outside the gap.", "cells": "The film is modelled by 6 periodic cells, with no surface, which were chosen from 8 for a low energy and a wide gap. First the learned potential PET-MAD-S 1.6 quenched them from the melt at a median rate of about 70 K/ps, with springs to keep hot anions from pairing. r²SCAN, in an earlier build of our DFT code, then aged each by keeping whichever of over 100 local disturbances lowered it, and r²SCAN+rVV10 relaxed it to zero stress. This record uses 2 of them.", "check_against_measurements": "This film and charge haven't been checked. In the method's main check, which it missed, singly charged ions' barriers in SiO₂ and As₂Se₃ were about a quarter too low. Six looser comparisons were from 56% too low to 31% too high, and four disputed or doubtful measurements were missed by factors of 2 to 9.", "known_errors": "Cells' barriers scatter by a median 21% of their mean. A missed chain leaves a barrier too high, and a missed site too low. Searched twice as hard from another seed, 11 barriers under 2.8 eV moved by a mean of 7% (37% at worst). Higher ones are usually too high: 11 moved by a mean of 12% (39% at worst), mostly downwards. The RPA, at r²SCAN's structures, differed from 113 full shells' barriers by a mean of 4%, and VASP's r²SCAN from 14 barriers by 1%. In cells four times as large, 9 barriers at charge +1 moved by a mean of 1.4%, and 3 other saddles weren't found again. Real films have rarer and deeper traps, and other defects, than a few small cells do.", "film_alone": {"atoms_in_a_cell": {"Al": 28, "Hf": 14, "O": 70}, "density_g_per_cm3": 5.83, "r²SCAN_permittivity_at_Γ_as_a_median_of_three_cells": {"static": 13.56, "optical": 3.38}, "gap_at_Γ_eV": {"r²SCAN": 4.77, "r²SCAN+rVV10": 4.72, "PBEsol": 4.12, "HSE06": 5.89, "DD-PBE0": 7.15}}, "definitions": "A cell's barrier is the highest top on the lowest chain of hops found that takes the guest from its lowest site to a site at least 10 Å away, and counts from the lowest site. The search, in r²SCAN, pulled the guest from the low sites in many directions, ran elastic bands between some of them, converged the saddles that mattered, and relaxed to both sides of each. The other methods were run only at the first site and r²SCAN's one or two highest tops, so they can miss their own highest. It's that atom's own barrier, with no field and no other defect. The charge is the whole cell's, and the barrier has no correction for its images. The film's strain energy is that of its atoms as they stand, with the guest taken away, over the untouched film. Its lasting change compares the last site with the first, each emptied and relaxed. Two of the film's atoms count as bonded up to 0.33 Å over their covalent radii's sum, unless both are Si, Ge, B or P and they share two or more N, O or C neighbours. A bond is listed as broken or made only if their distance also changes by over 0.5 Å, and a metal's contacts with metals, Si or Ge aren't listed.", "this_charge's_mean_energy_over_the_stablest_at_mid-gap_eV": {"r²SCAN": 0.35, "HSE06": 0.28}, "mean_barrier_eV": {"r²SCAN": 2.99, "r²SCAN+rVV10": 2.98, "PBEsol": 2.71, "HSE06": 3.05, "DD-PBE0": 3.12}, "methods_spread_percent_of_r²SCAN's": 14, "methods_agree_on_the_cells'_order": true, "rates": {"about": "log₁₀ of the rate a second of such a move, from each method's mean barrier, with an assumed prefactor of 10¹³ a second, no field, and the film and the charge unchanged. An error of 0.2 eV is 1.5 powers of ten at 400 °C.", "100 °C": {"r²SCAN": -27.4, "r²SCAN+rVV10": -27.2, "PBEsol": -23.6, "HSE06": -28.2, "DD-PBE0": -29.1, "r²SCAN's_slowest_and_fastest_cells": [-36.3, -18.3]}, "400 °C": {"r²SCAN": -9.4, "r²SCAN+rVV10": -9.3, "PBEsol": -7.3, "HSE06": -9.8, "DD-PBE0": -10.4, "r²SCAN's_slowest_and_fastest_cells": [-14.3, -4.4]}}, "by_cell": {"cell 1": {"search": "7 paths that a learned potential proposed, 406 pulls and 19 bands met 184 sites and 61 converged saddles, in 16,198 force calls, of which the last 3,911 gained little or nothing.", "barrier_eV": {"r²SCAN": 2.32, "r²SCAN+rVV10": 2.32, "PBEsol": 2.23, "HSE06": 2.33, "DD-PBE0": 2.36}, "r²SCAN": {"lowest_site": {"film's_bonds_changed": {"broken": {"Al–O": 13, "Hf–O": 4}, "made": {"Al–O": 6, "Hf–O": 5}}, "neighbours_Å": "O 1.96, O 1.96, O 1.98, O 2.11, O 2.38", "guest's_Bader_charge_e": 1.44, "cell's_moment_μB": 4.0, "guest's_Hirshfeld_moment_μB": 3.5, "highest_filled_level": {"over_the_film's_valence_edge_eV": 1.94, "share_on_the_guest": 0.79}, "film's_strain_energy_eV": 1.31, "atoms_within_3.6_Å_of_the_guest_xyz": "O -0.94 -1.67 -0.41; O 1.70 -0.97 -0.10; O 1.16 1.49 -0.58; O -1.30 1.53 0.66; O -0.43 -0.34 2.32; Al 0.19 2.57 0.47; Hf 0.78 -2.70 -0.61; Al -2.06 0.54 2.13; O 0.95 2.10 2.08; Hf 3.09 0.64 -0.42; Al 0.87 0.66 3.04; O -2.55 1.39 -1.73; O -0.51 3.18 -1.25; O -3.26 -0.44 1.08; Al -2.24 2.60 -0.49; O -0.26 1.07 -3.33; Hf 1.11 2.26 -2.53; Hf -2.80 -2.23 -0.15"}, "highest_top": {"distance_from_the_lowest_site_Å": 10.0, "film's_bonds_changed_since_then": {"broken": {"Al–O": 5, "Hf–O": 2}, "made": {"Al–O": 5}}, "neighbours_Å": "O 2.05, O 2.06, O 2.16, O 2.20, O 2.28, O 2.60", "guest's_Bader_charge_e": 1.43, "cell's_moment_μB": 4.0, "guest's_Hirshfeld_moment_μB": 3.51, "highest_filled_level": {"over_the_film's_valence_edge_eV": 1.75, "share_on_the_guest": 0.77}, "lowest_empty_level": {"over_the_film's_valence_edge_eV": 3.46, "share_on_the_guest": 0.74}, "film's_strain_energy_eV": 3.04, "atoms_within_3.6_Å_of_the_guest_xyz": "O -1.13 -0.71 1.55; O 0.33 -1.81 -0.91; O 1.09 1.27 1.36; O -0.39 1.05 -1.89; O -1.60 1.58 0.42; O 2.36 0.21 -1.05; Al -0.40 2.17 1.47; Al 2.16 -1.52 -0.40; O 1.44 -1.82 1.46; Al -1.27 -2.63 -0.47; Al 1.50 1.27 -2.26; Al -0.17 -2.15 2.09; Hf -2.92 -0.03 0.83; Al -1.81 2.08 -1.28; O -2.69 -1.64 -0.46; O -3.26 0.73 -1.14; Al -0.67 0.02 -3.48"}, "hops": [{"top_eV": 2.17, "neighbours_at_the_top_Å": "O 1.97, O 2.01, O 2.05, O 2.08", "next_site_eV": 0.87, "neighbours_there_Å": "O 1.96, O 1.98, O 2.01, O 2.07, O 2.18", "guest_moves_Å": 4.9, "film's_largest_move_Å": 0.6, "lesser_sites_passed": 2}, {"top_eV": 1.32, "neighbours_at_the_top_Å": "O 1.93, O 1.96, O 2.00, O 2.07, O 2.26", "next_site_eV": 0.43, "neighbours_there_Å": "O 1.91, O 1.97, O 1.99, O 2.06, O 2.34", "guest_moves_Å": 0.2, "film's_largest_move_Å": 1.3}, {"top_eV": 1.42, "neighbours_at_the_top_Å": "O 1.90, O 1.96, O 2.00, O 2.01, O 2.39", "next_site_eV": 1.17, "neighbours_there_Å": "O 1.90, O 1.95, O 2.01, O 2.02, O 2.53", "guest_moves_Å": 0.4, "film's_largest_move_Å": 1.1}, {"top_eV": 1.93, "neighbours_at_the_top_Å": "O 1.95, O 1.97, O 2.00, O 2.06", "next_site_eV": 0.52, "neighbours_there_Å": "O 1.96, O 1.97, O 2.03, O 2.08, O 2.16, O 2.62", "guest_moves_Å": 2.3, "film's_largest_move_Å": 0.6}, {"top_eV": 1.28, "neighbours_at_the_top_Å": "O 1.97, O 1.99, O 1.99, O 2.00, O 2.35, O 2.61", "next_site_eV": 0.77, "neighbours_there_Å": "O 1.86, O 1.98, O 2.00, O 2.21, O 2.33", "guest_moves_Å": 3.0, "film's_largest_move_Å": 1.7, "lesser_sites_passed": 2}, {"top_eV": 2.32, "neighbours_at_the_top_Å": "O 2.05, O 2.06, O 2.16, O 2.20, O 2.28, O 2.60", "next_site_eV": 1.38, "neighbours_there_Å": "O 1.91, O 2.02, O 2.02, O 2.09, O 2.42", "guest_moves_Å": 3.1, "film's_largest_move_Å": 0.9, "lesser_sites_passed": 1}], "film's_bonds_changed_at_the_end": {"broken": {"Al–O": 5, "Hf–O": 2}, "made": {"Al–O": 6, "Hf–O": 1}}, "lasting_change_in_the_film_eV": 0.1}}, "cell 2": {"search": "8 paths that a learned potential proposed, 531 pulls and 19 bands met 169 sites and 42 converged saddles, in 19,613 force calls, of which the last 5,140 gained little or nothing. It had gone on from a lower site that was found after it first ended.", "barrier_eV": {"r²SCAN": 3.65, "r²SCAN+rVV10": 3.65, "PBEsol": 3.2, "HSE06": 3.78, "DD-PBE0": 3.88}, "r²SCAN": {"lowest_site": {"film's_bonds_changed": {"broken": {"Al–O": 15, "Hf–O": 15}, "made": {"Al–O": 13, "Hf–O": 14}}, "neighbours_Å": "O 2.03, O 2.05, O 2.11, O 2.13, O 2.28", "guest's_Bader_charge_e": 1.47, "cell's_moment_μB": 4.0, "guest's_Hirshfeld_moment_μB": 3.59, "highest_filled_level": {"over_the_film's_valence_edge_eV": 2.11, "share_on_the_guest": 0.78}, "lowest_empty_level": {"over_the_film's_valence_edge_eV": 3.85, "share_on_the_guest": 0.6}, "film's_strain_energy_eV": 1.62, "atoms_within_3.6_Å_of_the_guest_xyz": "O -0.72 0.33 1.87; O -1.85 -0.56 -0.71; O 1.75 0.45 1.09; O 1.33 0.73 -1.50; O 1.05 -1.96 0.51; Al 0.69 1.44 2.19; Al 2.71 0.77 -0.41; O 0.98 2.79 0.89; O -1.33 1.75 -2.19; O 0.21 -1.82 -2.52; Al -0.40 -2.95 1.06; Al -2.68 0.83 -1.55; Al 1.06 -2.79 -1.27; Hf 2.62 -1.22 1.96; Al -3.07 -1.73 -0.06; O -0.63 -2.23 2.74; O -0.47 -3.51 -0.65"}, "highest_top": {"distance_from_the_lowest_site_Å": 9.1, "film's_bonds_changed_since_then": {"broken": {"Al–O": 1, "Hf–O": 4}, "made": {"Hf–O": 2}}, "neighbours_Å": "O 1.95, O 1.97, O 2.01, O 2.23, Al 2.50, O 2.61", "guest's_Bader_charge_e": 1.36, "cell's_moment_μB": 4.0, "guest's_Hirshfeld_moment_μB": 3.44, "highest_filled_level": {"over_the_film's_valence_edge_eV": 1.0, "share_on_the_guest": 0.74}, "lowest_empty_level": {"over_the_film's_valence_edge_eV": 3.51, "share_on_the_guest": 0.65}, "film's_strain_energy_eV": 3.1, "atoms_within_3.6_Å_of_the_guest_xyz": "O 1.15 1.16 -1.07; O -0.19 -1.80 -0.78; O -1.05 -0.98 1.41; O -0.63 2.05 0.60; Al 1.41 1.89 0.86; O 0.73 1.07 2.26; O 2.25 -1.30 -0.73; Hf -2.23 -1.57 -0.27; Hf -1.42 1.00 2.22; O -2.10 -0.47 -1.97; Hf 0.94 -1.32 -2.44; O -3.01 0.17 0.60; O 2.88 0.95 0.69; Al 0.33 1.99 -2.60; Al 3.13 0.29 -1.03; O 1.52 -1.63 2.52; O 0.30 0.39 -3.37; O -1.11 2.79 -1.91"}, "hops": [{"top_eV": 2.15, "neighbours_at_the_top_Å": "O 1.91, O 2.10, O 2.15, O 2.27, O 2.48, O 2.56", "next_site_eV": 1.5, "neighbours_there_Å": "O 1.96, O 1.99, O 2.08, O 2.20, O 2.51", "guest_moves_Å": 3.8, "film's_largest_move_Å": 1.2, "lesser_sites_passed": 2}, {"top_eV": 1.84, "neighbours_at_the_top_Å": "O 1.92, O 1.94, O 1.94", "next_site_eV": 1.45, "neighbours_there_Å": "O 1.94, O 1.95, O 1.97, O 2.24", "guest_moves_Å": 1.2, "film's_largest_move_Å": 1.0}, {"top_eV": 2.37, "neighbours_at_the_top_Å": "O 1.93, O 1.98, O 2.04, O 2.63", "next_site_eV": 0.55, "neighbours_there_Å": "O 1.99, O 2.00, O 2.10, O 2.14, O 2.58", "guest_moves_Å": 2.6, "film's_largest_move_Å": 1.8, "lesser_sites_passed": 3}, {"top_eV": 2.01, "neighbours_at_the_top_Å": "O 1.91, O 2.13, O 2.23, O 2.27, O 2.39", "next_site_eV": 1.71, "neighbours_there_Å": "O 1.92, O 1.93, O 2.04, O 2.12, Al 2.51", "guest_moves_Å": 2.5, "film's_largest_move_Å": 1.1, "lesser_sites_passed": 1}, {"top_eV": 3.63, "neighbours_at_the_top_Å": "O 1.91, O 1.92, O 2.02, O 2.07, O 2.59", "next_site_eV": 2.18, "neighbours_there_Å": "O 1.92, O 1.98, O 2.00, O 2.15, O 2.31, O 2.52, Hf 2.77", "guest_moves_Å": 3.6, "film's_largest_move_Å": 1.6, "lesser_sites_passed": 1}, {"top_eV": 3.65, "neighbours_at_the_top_Å": "O 1.95, O 1.97, O 2.01, O 2.23, Al 2.50, O 2.61", "next_site_eV": 2.37, "neighbours_there_Å": "O 1.94, O 1.95, O 2.00, O 2.13, O 2.17, Al 2.50", "guest_moves_Å": 2.8, "film's_largest_move_Å": 1.0}], "film's_bonds_changed_at_the_end": {"broken": {"Al–O": 1, "Hf–O": 5}, "made": {"Al–O": 2, "Hf–O": 2}}, "lasting_change_in_the_film_eV": 0.0}}}, "run_times": ["further relaxations at one charge, in r²SCAN at the searches' cutoff, in our DFT code, 2 runs (113 atoms): 132 to 139 s each on one H100.", "a stretch of the search for hops, in r²SCAN at the searches' cutoff, in our DFT code, 7 runs (113 atoms): 660 to 1,743 s each on one H100.", "searches for saddles and their ends with a learned potential, and not DFT, 6 runs (113 atoms): 243 to 524 s each on one shared H100.", "saddles from proposed paths, in r²SCAN at the searches' cutoff, in our DFT code, 3 runs (113 atoms): 77 to 258 s each on one H100.", "bands that could complete a lower chain, in r²SCAN at the searches' cutoff, in our DFT code, 3 runs (113 atoms): 45 to 95 s each on one H100.", "single points in r²SCAN, with the search for lower states, in our DFT code, 9 runs (112 to 113 atoms): 77 to 817 s each on 8 vCPUs (AMD EPYC 9755).", "single points in r²SCAN, then r²SCAN+rVV10, then PBEsol, with the search for lower states, in our DFT code, 6 runs (113 atoms): 217 to 342 s each on 8 vCPUs (AMD EPYC 9755).", "single points in HSE06, then DD-PBE0, with the search for lower states, in our DFT code, 6 runs (113 atoms): 32 to 42 s each on one H100.", "relaxations of the film with the guest taken out, in r²SCAN at the searches' cutoff, in our DFT code, 3 runs (112 atoms): 268 to 780 s each on 4 vCPUs (AMD EPYC 9755)."]}